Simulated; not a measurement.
{"material": "GaS on SnSe₂", "family": "stacked monolayers of unlike semiconductors", "design": {"first": "SnSe2", "second": "GaS"}, "what": "The band offsets of one monolayer on another. The barrier for an electron is the second sheet's conduction edge less the first's, and for a hole the first's valence edge less the second's. Where a sheet's two faces are of different elements, the one named last faces the other sheet. A polar sheet's free structure may be given either way up. No sheet's stability was tested. Structures are Cartesian, in Å.", "method": "Each free sheet is relaxed in r²SCAN+rVV10 within its structure type, after a rough relaxation in PBEsol. Its band edges against the vacuum are HSE06's, with r²SCAN's shift by spin–orbit coupling. A slightly strained common cell, relaxed in r²SCAN+rVV10, adds the dipole that joining makes. It stands for a twisted or incommensurate stack, on which the spacing and binding depend. The sheets' mixing of states and screening of each other are left out, as are excitons, and an alloy is one ordered cell. All is in VASP, without spin polarisation.", "check_against_measurements": {"summary": "No barrier for electrons was scored against a measurement in this family. Five between dichalcogenides of Mo, W or Pt were missed by 0.07 eV on average (Baranowski 2017, Li 2021, Catanzaro 2023, Zhao 2024, Zhang 2025). The one that was found for another sheet, from MoS₂ into BN, is converted from two measurements for holes that disagree (Xing 2020, Huberich 2026), and the calculation is 1.3 eV under their mean. The barrier for holes failed its check, mostly through doubtful measurements that it missed by up to 2.8 eV, as from WSe₂ into SnS₂ (Zribi 2019). It was 0.4 to 0.5 eV too small into BN from three dichalcogenides (Ulstrup 2019, Sushko 2020, Magorrian 2022), and 0.4 too large from MoSe₂ into PbI₂ (Xiao 2020). From WS₂ into GaS it is 0.97 eV, against 0.58 for stoichiometric GaS and 0.92 for a sulphur-poor film (Lu 2021). The least change below is a guess from those misses. No binding energy was checked.", "properties": {"barrier for electrons": {"bar": "unchecked", "least_change_taken_as_resolved": "0.6 eV"}}, "failed": {"barrier for holes": "an error in a change of 1.12 eV, against a bar of 0.35 and 1.07 for predicting no change, mostly through three doubtful measurements among nine"}}, "caution": "Some of these results are doubtful; see the notes after them.", "first": {"name": "SnSe2", "formula": "SnSe2", "structure_type": "octahedra, like CdI₂", "edges_against_the_facing_vacuum_eV": {"r2SCAN": {"valence": -6.34, "conduction": -5.214}, "HSE06": {"valence": -6.574, "conduction": -5.08}, "HSE06_with_spin_orbit_shift": {"valence": -6.52, "conduction": -5.068}}, "edges_in_this_cell's_zone": ["Γ", "M"], "gap_eV": 1.452, "least_direct_gap_eV": 1.83, "vacuum_rise_from_far_to_facing_side_eV": -0.0, "before_relaxing": {"symbols": ["Se", "Sn", "Se"], "cell": [[3.7037, 0.0, 0.0], [-1.85185, 3.207498, 0.0], [0.0, 0.0, 16.922763]], "positions": [[-0.0, 2.138332, 7.0], [0.0, 0.0, 8.461381], [1.85185, 1.069166, 9.922763]]}, "relaxed": {"symbols": ["Se", "Sn", "Se"], "cell": [[3.819432, 0.0, 0.0], [-1.909716, 3.307725, 0.0], [0.0, 0.0, 17.158352]], "positions": [[-0.0, 2.20515, 7.0], [-0.0, 0.0, 8.579176], [1.909716, 1.102575, 10.158352]]}}, "second": {"name": "GaS", "formula": "GaS", "structure_type": "like GaSe, with pairs of bonded cations", "edges_against_the_facing_vacuum_eV": {"r2SCAN": {"valence": -6.477, "conduction": -3.628}, "HSE06": {"valence": -6.811, "conduction": -3.51}, "HSE06_with_spin_orbit_shift": {"valence": -6.807, "conduction": -3.509}}, "edges_in_this_cell's_zone": ["0.34 Å⁻¹ from Γ", "M"], "gap_eV": 3.297, "least_direct_gap_eV": 3.82, "vacuum_rise_from_far_to_facing_side_eV": 0.0, "before_relaxing": {"symbols": ["S", "Ga", "Ga", "S"], "cell": [[3.4958, 0.0, 0.0], [-1.7479, 3.027452, 0.0], [0.0, 0.0, 18.517846]], "positions": [[0.0, 2.018301, 7.0], [0.0, 0.0, 8.038923], [0.0, 0.0, 10.478923], [0.0, 2.018301, 11.517846]]}, "relaxed": {"symbols": ["S", "Ga", "Ga", "S"], "cell": [[3.574396, 0.0, 0.0], [-1.787198, 3.095518, 0.0], [0.0, 0.0, 18.595889]], "positions": [[-0.0, 2.063679, 7.0], [-0.0, 0.0, 8.078039], [-0.0, 0.0, 10.51785], [-0.0, 2.063679, 11.595889]]}}, "alignment": "type I, with both carriers lowest in SnSe₂", "barriers_from_first_into_second_eV": {"electron": 1.522, "hole": 0.324}, "stack": {"principal_strains": [[-0.0129, -0.0129], [0.0134, 0.0134]], "spacing_A": 3.512, "rigid_binding_meV_per_A2": 12.46, "rise_of_second_sheet_by_the_dipole_eV": -0.037, "before_relaxing": {"symbols": ["Se", "Sn", "Se", "Se", "Sn", "Se", "Se", "Sn", "Se", "Se", "Sn", "Se", "Se", "Sn", "Se", "Se", "Sn", "Se", "Se", "Sn", "Se", "Se", "Sn", "Se", "Se", "Sn", "Se", "Se", "Sn", "Se", "Se", "Sn", "Se", "Se", "Sn", "Se", "S", "Ga", "Ga", "S", "S", "Ga", "Ga", "S", "S", "Ga", "Ga", "S", "S", "Ga", "Ga", "S", "S", "Ga", "Ga", "S", "S", "Ga", "Ga", "S", "S", "Ga", "Ga", "S", "S", "Ga", "Ga", "S", "S", "Ga", "Ga", "S", "S", "Ga", "Ga", "S", "S", "Ga", "Ga", "S", "S", "Ga", "Ga", "S", "S", "Ga", "Ga", "S"], "cell": [[13.060412, 0.0, 0.0], [6.530206, 11.310649, 0.0], [0.0, 0.0, 25.093241]], "positions": [[5.441839, 5.655324, 7.0], [3.265103, 5.655324, 8.579176], [4.353471, 3.770216, 10.158352], [8.706942, 7.540432, 7.0], [6.530206, 7.540432, 8.579176], [7.618574, 5.655324, 10.158352], [11.972045, 9.425541, 7.0], [9.795309, 9.425541, 8.579176], [10.883677, 7.540432, 10.158352], [2.176735, 0.0, 7.0], [0.0, 0.0, 8.579176], [7.618574, 9.425541, 10.158352], [5.441838, 1.885108, 7.0], [3.265103, 1.885108, 8.579176], [4.353471, 0.0, 10.158352], [8.706941, 3.770216, 7.0], [6.530206, 3.770216, 8.579176], [7.618574, 1.885108, 10.158352], [11.972044, 5.655324, 7.0], [9.795309, 5.655324, 8.579176], [10.883677, 3.770216, 10.158352], [15.237148, 7.540432, 7.0], [13.060412, 7.540432, 8.579176], [14.14878, 5.655324, 10.158352], [5.441839, 9.425541, 7.0], [16.325515, 9.425541, 8.579176], [4.353471, 7.540432, 10.158352], [8.706941, 0.0, 7.0], [6.530206, 0.0, 8.579176], [14.14878, 9.425541, 10.158352], [11.972044, 1.885108, 7.0], [9.795309, 1.885108, 8.579176], [10.883677, 0.0, 10.158352], [2.176735, 3.770216, 7.0], [13.060412, 3.770216, 8.579176], [1.088368, 1.885108, 10.158352], [14.877383, 9.160515, 18.093241], [16.384354, 10.610599, 17.015202], [16.384354, 10.610599, 14.575391], [14.877383, 9.160515, 13.497352], [13.872735, 5.680316, 18.093241], [15.379706, 7.130399, 17.015202], [15.379706, 7.130399, 14.575391], [13.872735, 5.680316, 13.497352], [12.868088, 2.200116, 18.093241], [14.375059, 3.6502, 17.015202], [14.375059, 3.6502, 14.575391], [12.868088, 2.200116, 13.497352], [11.361118, 8.290466, 18.093241], [12.868089, 9.740549, 17.015202], [12.868089, 9.740549, 14.575391], [11.361118, 8.290466, 13.497352], [10.356471, 4.810266, 18.093241], [11.863442, 6.260349, 17.015202], [11.863442, 6.260349, 14.575391], [10.356471, 4.810266, 13.497352], [9.351823, 1.330066, 18.093241], [10.858794, 2.78015, 17.015202], [10.858794, 2.78015, 14.575391], [9.351823, 1.330066, 13.497352], [7.844853, 7.420416, 18.093241], [9.351824, 8.870499, 17.015202], [9.351824, 8.870499, 14.575391], [7.844853, 7.420416, 13.497352], [6.840206, 3.940216, 18.093241], [8.347177, 5.390299, 17.015202], [8.347177, 5.390299, 14.575391], [6.840206, 3.940216, 13.497352], [5.835559, 0.460016, 18.093241], [7.34253, 1.9101, 17.015202], [7.34253, 1.9101, 14.575391], [5.835559, 0.460016, 13.497352], [4.328588, 6.550366, 18.093241], [5.835559, 8.000449, 17.015202], [5.835559, 8.000449, 14.575391], [4.328588, 6.550366, 13.497352], [3.323941, 3.070166, 18.093241], [4.830912, 4.52025, 17.015202], [4.830912, 4.52025, 14.575391], [3.323941, 3.070166, 13.497352], [8.8495, 10.900615, 18.093241], [3.826265, 1.04005, 17.015202], [3.826265, 1.04005, 14.575391], [8.8495, 10.900615, 13.497352], [18.393647, 10.030565, 18.093241], [0.31, 0.17, 17.015202], [0.31, 0.17, 14.575391], [18.393647, 10.030565, 13.497352]]}, "relaxed": {"symbols": ["Se", "Sn", "Se", "Se", "Sn", "Se", "Se", "Sn", "Se", "Se", "Sn", "Se", "Se", "Sn", "Se", "Se", "Sn", "Se", "Se", "Sn", "Se", "Se", "Sn", "Se", "Se", "Sn", "Se", "Se", "Sn", "Se", "Se", "Sn", "Se", "Se", "Sn", "Se", "S", "Ga", "Ga", "S", "S", "Ga", "Ga", "S", "S", "Ga", "Ga", "S", "S", "Ga", "Ga", "S", "S", "Ga", "Ga", "S", "S", "Ga", "Ga", "S", "S", "Ga", "Ga", "S", "S", "Ga", "Ga", "S", "S", "Ga", "Ga", "S", "S", "Ga", "Ga", "S", "S", "Ga", "Ga", "S", "S", "Ga", "Ga", "S", "S", "Ga", "Ga", "S"], "cell": [[13.060412, 0.0, 0.0], [6.530206, 11.310649, 0.0], [0.0, 0.0, 25.265564]], "positions": [[5.443475, 5.657639, 7.00437], [3.266596, 5.655623, 8.595244], [4.358881, 3.776799, 10.197346], [8.70507, 7.542186, 7.003736], [6.531733, 7.542196, 8.601149], [7.619202, 5.654389, 10.201238], [11.968218, 9.426442, 7.001872], [9.793569, 9.426956, 8.600223], [10.87841, 7.529797, 10.192382], [2.175555, -0.001095, 7.003165], [0.00029, -0.001031, 8.601564], [7.615672, 9.425968, 10.202914], [5.440612, 1.885158, 7.006322], [3.263822, 1.884543, 8.60105], [4.350421, -0.00297, 10.200254], [8.706857, 3.769821, 7.006806], [6.530548, 3.770854, 8.604638], [7.615511, 1.884744, 10.202279], [11.971168, 5.653862, 7.000836], [9.794756, 5.655587, 8.599772], [10.888924, 3.76355, 10.195823], [15.238181, 7.54251, 7.0], [13.059357, 7.541349, 8.592638], [14.154603, 5.655816, 10.183856], [5.4439, 9.427499, 7.002637], [16.326776, 9.42635, 8.597794], [4.351115, 7.551431, 10.193234], [8.707568, 0.000874, 7.004867], [6.528532, 0.001057, 8.60089], [14.138153, 9.42838, 10.19051], [11.973945, 1.882166, 7.003521], [9.795665, 1.883736, 8.603408], [10.882573, 0.004003, 10.200949], [15.238512, 3.767883, 7.001474], [13.060184, 3.76808, 8.596168], [1.096869, 1.883894, 10.19874], [14.877587, 9.159986, 18.263017], [16.384508, 10.611797, 17.206485], [16.389288, 10.612997, 14.762342], [14.883884, 9.156324, 13.719277], [13.872789, 5.679328, 18.261177], [15.381261, 7.12963, 17.209635], [15.383448, 7.128821, 14.77099], [13.869322, 5.680123, 13.729786], [12.866799, 2.200018, 18.263093], [14.375026, 3.648588, 17.208277], [14.373162, 3.644989, 14.765616], [12.860742, 2.201279, 13.704751], [11.363121, 8.291823, 18.264798], [12.869823, 9.742865, 17.208597], [12.871172, 9.745539, 14.767749], [11.367275, 8.29736, 13.715132], [10.355112, 4.810109, 18.265564], [11.861886, 6.260649, 17.209634], [11.857279, 6.262569, 14.768602], [10.353133, 4.816825, 13.707222], [9.350263, 1.330357, 18.260865], [10.858039, 2.781806, 17.20705], [10.856989, 2.781042, 14.760877], [9.351591, 1.330247, 13.703819], [7.84601, 7.419869, 18.262194], [9.354063, 8.870495, 17.207285], [9.350709, 8.873337, 14.760785], [7.846458, 7.421642, 13.703688], [6.840698, 3.940493, 18.26513], [8.346317, 5.389403, 17.206926], [8.343721, 5.38985, 14.760412], [6.838083, 3.938166, 13.698654], [5.836458, 0.461591, 18.262671], [7.34004, 1.91188, 17.206157], [7.341786, 1.911431, 14.761466], [5.840356, 0.460535, 13.704764], [4.330439, 6.54876, 18.263394], [5.835085, 7.999714, 17.207214], [5.83643, 8.000281, 14.761449], [4.328114, 6.541746, 13.713186], [3.324807, 3.069099, 18.261437], [4.832537, 4.519151, 17.207016], [4.832984, 4.515863, 14.763371], [3.320313, 3.066549, 13.710603], [8.848812, 10.900715, 18.264008], [3.8265, 1.037925, 17.20689], [3.826635, 1.036933, 14.761904], [8.84973, 10.903697, 13.698371], [18.393607, 10.029324, 18.262844], [0.309798, 0.17005, 17.206433], [0.310425, 0.16993, 14.758387], [18.395295, 10.026176, 13.701202]]}}, "notes_on_the_results": {"warnings": ["One barrier is too near zero for this method to settle the type of alignment."]}, "run_times": ["r²SCAN+rVV10 relaxation of a free sheet in VASP, on 8×8 k-points (3 atoms): 211 s on 16 vCPUs (AMD EPYC).", "r²SCAN and HSE06 bands of a free sheet in VASP, on 12×12 k-points (3 atoms): 139 s on 16 vCPUs (Intel Xeon).", "r²SCAN bands of a free sheet with spin–orbit coupling in VASP, on 24×24 k-points (3 atoms): 206 s on 16 vCPUs (AMD EPYC).", "r²SCAN+rVV10 relaxation of a free sheet in VASP, on 9×9 k-points (4 atoms): 364 s on 16 vCPUs (AMD EPYC).", "r²SCAN and HSE06 bands of a free sheet in VASP, on 18×18 k-points (4 atoms): 616 s on 16 vCPUs (AMD EPYC).", "r²SCAN bands of a free sheet with spin–orbit coupling in VASP, on 36×36 k-points (4 atoms): 1,015 s on 16 vCPUs (AMD EPYC).", "r²SCAN+rVV10 search for the stack's spacing in VASP, on 2×2 k-points (88 atoms): 3,658 s on 60 vCPUs (Intel Xeon).", "r²SCAN+rVV10 relaxation of the stack in VASP, on 2×2 k-points (88 atoms): 2,727 s on 60 vCPUs (AMD EPYC).", "r²SCAN+rVV10 energy and dipole of the stack in VASP, on 2×2 k-points (88 atoms): 1,905 s on 60 vCPUs (AMD EPYC).", "r²SCAN+rVV10 energy and dipole of the stack's lower sheet in VASP, on 2×2 k-points (36 atoms): 668 s on 60 vCPUs (AMD EPYC).", "r²SCAN+rVV10 energy and dipole of the stack's upper sheet in VASP, on 2×2 k-points (52 atoms): 2,494 s on 60 vCPUs (Intel Xeon)."]}